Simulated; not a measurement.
{"formula": "MgCd7Te8", "space_group": "F-43m", "property": "point defect", "of": {"defect": "Cd on Mg's site"}, "method": {"name": "DD-RSH-CAM supercell at one k-point, with the atoms held where r²SCAN+rVV10 left them after a search in PBEsol, and corrected for its size", "program": "VASP 6.6.1, with our DFT code for the band gap and the permittivities, and pydefect 0.10.1 for the correction", "known_error": "This sort of defect wasn't checked systematically, but donors' levels deeper than 0.1 eV were 0.4 eV from measured ones on average, and anion vacancies' 0.2 eV."}, "notes": ["Charges from +2 to −2 were calculated, in a supercell of 64 atoms whose images lie 13.0 Å apart. There, at one mean-value k-point, away from Γ, VASP relaxed 14 defect structures with PBEsol, and then, with r²SCAN+rVV10, the best at each charge that the defect held. A relaxation stops, often at its first step in the second functional, once it is predicted to gain under 4 meV more in the first or 8 meV in the second, and that gain is counted. One that runs out of steps may have up to 50 meV left. The size correction (after Kumagai and Oba) uses a static permittivity of 9.9.", "An electron that might trap itself beside it wasn't sought. Only the nearest neighbours are listed, so longer bonds may be left out.", "The remaining notes are on the crystal's structure and ground state.", "The gap in r²SCAN+rVV10 is typically 20 to 30% too narrow, by our tests.", "With spin–orbit coupling a gap in r²SCAN+rVV10 is usually too narrow, so it needn't be nearer the real one than the gap without."], "caution": "The crystal's structure or ground state is in some doubt; see the notes after the results.", "structure": {"cell": {"a": 13.013}, "sites": [["Mg", "4a", 0, 0, 0], ["Cd", "4b", 0.5, 0.5, 0.5], ["Cd", "24g", 0.0007, 0.25, 0.25], ["Te", "16e", 0.1236, 0.1236, 0.1236], ["Te", "16e", 0.625, 0.625, 0.625]], "relaxed_in": "r²SCAN+rVV10", "starting_structure": "an ordered model of a disordered alloy, made by putting other elements into a structure from the Materials Project or the Crystallography Open Database and relaxing it with the learned potential PET-OMat"}, "values": {"host_band_gap_eV": 2.19, "stable_charges": [0], "transition_levels": []}, "ground_state": {"method": "r²SCAN+rVV10", "program": "our DFT code", "energy_above_hull_meV_per_atom": 1, "magnetic_order": "none"}, "notes_on_the_results": {"notes": ["VASP then ran DD-RSH-CAM on two of the defect's structures and on the perfect cell, with the atoms held. Those are the states that were stable in r²SCAN or might become so, and the hybrid hasn't tested any other charge. The valence-band top is the perfect cell's highest level, moved by r²SCAN's step from its k-point to the true top, and the gap of 2.2 eV is DD-RSH-CAM's by our DFT code. These values leave out spin–orbit coupling, which narrows the ground state's gap by 0.26 eV. DD-RSH-CAM's share of exact exchange falls from 100% at short range to 14% at long range, which is the inverse of the crystal's electronic permittivity, and is half way between at 0.4 Å.", "The defect is neutral at every Fermi level, with no level found in the gap. No positive state was found to be stable in the gap (though the crossing (+2/0) lies only 0.34 eV inside the valence band). No negative state was found to be stable in the gap.", "Counting from the valence-band top, the study from r²SCAN+rVV10's energies, in HSE06's gap of 1.8 eV, has no level in the gap.", "At a charge of 0, it has 4 Te at 2.83 Å, where Mg had 4 Te at 2.79 Å.", "The remaining notes are on the crystal's structure and ground state.", "The ground state's band edges weren't searched for again with spin–orbit coupling, so its gap with that may be too wide."]}, "run_times": {"this_property": ["Our DFT code, r²SCAN DFPT permittivity and Born charges with their ground state (16 atoms, 4×4×4 k-mesh, 4×4×4 k-mesh for the density and further k-points of its own for the field's response): 8.3 min on 4 vCPUs (Intel Xeon Platinum 8375C).", "Our DFT code, RPA@r²SCAN dielectric matrix at one q-point with its ground state (16 atoms, 1 k-point, 2,298 empty bands, 100 eV screening cutoff): 56 s on 16 vCPUs (AMD EPYC).", "Our DFT code, DD-RSH-CAM single point (16 atoms, 3×3×3 k-mesh): 72 s on 16 vCPUs (AMD EPYC).", "Our DFT code, r²SCAN single point, 2 runs (16 atoms): 9 s (16 k-points) and 15 s (4×4×4 k-mesh) on 4 vCPUs (AMD EPYC).", "Our DFT code, r²SCAN single point with band energies, 3 runs (16 atoms): from 10 s (16 k-points, bands at 2 k-points) to 31 s (16 k-points, bands at 22 k-points) on 4 vCPUs, summing to 62 s.", "Our DFT code, HSE06 single point (16 atoms, 3×3×3 k-mesh): 90 s on 16 vCPUs (AMD EPYC).", "Our DFT code, r²SCAN DFPT Γ-point phonons, permittivity and Born charges with their ground state (16 atoms, 4×4×4 k-mesh, 4×4×4 k-mesh for the density and further k-points of its own for the field's response): 2.1 min on 16 vCPUs (AMD EPYC).", "pydefect, finite-size charge corrections, 14 runs: 2 to 3 s each on 4 vCPUs (AMD EPYC), summing to 33 s.", "Its runs, timed or not, include those on the perfect crystal, and the semilocal search for the defect's structures."]}}